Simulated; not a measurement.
{"formula": "C3H10NBr", "space_group": "P2_1/m", "property": "effective masses", "method": {"name": "r²SCAN+rVV10 without spin–orbit coupling or phonons, as the bare bands' conductivity masses, averaged over each edge's carriers at 300 K", "program": "The DFT code and BoltzTraP2 26.3.1"}, "notes": ["A carrier's mass is the harmonic mean over directions.", "The distance to the next band is the least at one k-point, among the states within 0.1 eV of the edge.", "Coordinates of k are in the reciprocal axes of the conventional cell.", "The remaining notes are on the crystal's structure and ground state.", "In a crystal of molecules, the gap in r²SCAN+rVV10 was typically 35 to 45% narrower than by G₀W₀ in our tests."], "caution": "Some of these results are doubtful; see the notes after them.", "structure": {"cell": {"a": 5.294, "b": 7.839, "c": 6.666, "beta": 104.61}, "sites": [["C", "2e", 0.2271, 0.25, 0.1276], ["C", "4f", 0.098, 0.5937, 0.7409], ["H", "2e", 0.0972, 0.25, -0.0277], ["H", "2e", 0.1968, 0.25, 0.4268], ["H", "4f", 0.0301, 0.5171, 0.2818], ["H", "4f", 0.2116, 0.5976, 0.6258], ["H", "4f", 0.2275, 0.5933, 0.8966], ["H", "4f", 0.3476, 0.1358, 0.1525], ["N", "2e", 0.0654, 0.25, 0.28], ["Br", "2e", 0.5418, 0.25, 0.6984]], "relaxed_in": "r²SCAN+rVV10", "starting_structure": "a measured one from the Crystallography Open Database"}, "values": {"electron_mass_mₑ": 1.1, "electron_masses_by_direction_mₑ": {"along b": 0.71, "at 5° from [101]": 0.93, "at 9° from [10−1]": 5.0}, "electron_density_of_states_mass_mₑ": 2.3, "effective_density_of_conduction_states_at_300_K_per_cm3": 8.8e+19, "conduction_bottom_at": "near k = (0.18, 0, −0.14)", "distance_to_the_next_conduction_band_eV": 0.31, "hole_mass_mₑ": 7.1, "hole_masses_by_direction_mₑ": {"along b": 3.5, "at 21° from the normal to the bc plane": 11, "at 11° from [10−1]": 23}, "hole_density_of_states_mass_mₑ": 10, "effective_density_of_valence_states_at_300_K_per_cm3": 8.5e+20, "valence_top_at": "zone-boundary point k = (0, 0, 0.5)", "distance_to_the_next_valence_band_eV": 0.0}, "ground_state": {"method": "r²SCAN+rVV10", "program": "dft", "energy_above_hull_meV_per_atom": 94, "magnetic_order": "none"}, "notes_on_the_results": {"notes": ["HSE06 puts the conduction bottom at Γ, so the electrons' masses may differ from these.", "HSE06 puts the valence top at Γ, so the holes' masses may differ from these."], "on_the_method": {"known_error": "We have no test on crystals of molecules or on bands as narrow as its holes', whose masses depend strongly on the functional, and whose real carriers often hop as small polarons."}}, "run_times": {"this_property": ["r²SCAN+rVV10 single point with band energies, 5 runs (30 atoms, 36 k-points): from 7 s (bands at 72 k-points) to 15 s (bands at 320 k-points) on 16 vCPUs, summing to 55 s.", "r²SCAN+rVV10 single point with band energies (30 atoms, 36 k-points, bands at 1 k-point): 11 s on 4 vCPUs (AMD EPYC).", "BoltzTraP2, band interpolation and Boltzmann transport (30 atoms, 8 bands, 581 irreducible k-points): 8 s on 4 vCPUs (AMD EPYC).", "Together these used 16 vCPU-minutes."]}}